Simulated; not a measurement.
{"formula": "EuBeH4", "space_group": "Pnma", "property": "refractive index and optical absorption", "method": {"name": "r²SCAN by independent particles, moved to HSE06's gap, without excitons, local fields, phonons or spin–orbit coupling", "program": "dft", "known_error": "We have no test on magnets, and in our tests on 54 other crystals with direct gaps over 1.2 eV, it missed the refractive index measured below the gap by 3% on average."}, "notes": ["The onsets share the error of HSE06's gap. In our tests on three rock-salt chalcogenides of divalent europium, HSE06's gap was 1 to 1.5 eV narrower than the measured one, and we have no test on its other compounds.", "Coordinates of k are in the reciprocal axes of the conventional cell.", "The remaining notes are on the crystal's structure and ground state.", "r²SCAN can make the volume of a compound of divalent Eu 5% too small.", "r²SCAN puts europium's filled 4f states too high, so the real gap may be much wider than r²SCAN's.", "r²SCAN can choose the wrong magnetic order, or give one to a crystal that really has none."], "caution": "Some of these results are doubtful; see the notes after them.", "values": {"refractive_index_at_long_wavelengths": 2.37, "electronic_permittivity": 5.6, "refractive_index_at_589_nm": 3.17, "refractive_index_at_589_nm_by_polarisation": {"along a": 3.31, "along b": 3.15, "along c": 3.09}, "birefringence_at_long_wavelengths": 0.081, "birefringence_at_589_nm": 0.221, "abbe_number": null, "onset_of_direct_absorption_at_1_per_μm_eV": 1.88, "onset_above_band_gap_eV": 0.0, "onset_of_direct_absorption_at_10_per_μm_eV": 1.98, "direct_absorption_at_589_nm_per_μm": 22, "efficiency_of_an_ideal_solar_cell_0.5_μm_thick_by_direct_absorption_percent": 25.2}, "structure": {"cell": {"a": 8.014, "b": 4.628, "c": 6.314}, "sites": [["Eu", "4c", 0.1873, 0.25, 0.1559], ["Be", "4c", 0.0545, 0.25, 0.6925], ["H", "4c", 0.1843, 0.25, 0.5364], ["H", "4c", 0.3821, 0.25, 0.8646], ["H", "8d", 0.0827, 0.0042, 0.8268]], "relaxed_in": "r²SCAN", "starting_structure": "a guess, made by putting other elements into another crystal's structure, and relaxing or resizing it with learned potentials"}, "ground_state": {"method": "r²SCAN", "program": "dft", "energy_above_hull_meV_per_atom": 0, "magnetic_order": "ferromagnetic"}, "notes_on_the_results": {"notes": ["Every transition is moved up by 1.45 eV, which makes the least direct gap 1.88 eV, as in HSE06. That is also its band gap, to within 0.02 eV.", "The transition across r²SCAN's least direct gap, at a point near k = (0, 0, 0.22), is weak: its Kane energy 2|p|²/m is 0.07 eV, as a mean over polarisations (0.00 along a, 0.00 along b and 0.21 along c). No transition at that point up to 3.0 eV higher has a mean Kane energy of 1 eV.", "The polarisations' onsets lie close together: their spread, from where one reaches 1 per μm to where all do, is 0.08 eV.", "Up to 9 eV, the mean ε₂, smoothed by 0.1 eV, has peaks of 5.9 at 2.2 eV and 5.1 at 7.4 eV.", "Light of 589 nm lies above the direct gap, so the index there is the real part of a complex one, which we haven't tested and which can change fast with the wavelength. The mean index doesn't rise from 656 nm to 486, where it is 3.20 and 2.30, so it has no Abbe number.", "Sunlight (AM1.5G) offers 17.6 mA/cm² above the band gap of 1.87 eV, of which a film 500 nm thick on a mirror, with no reflection at its front, absorbs 17.4. With only the radiative loss of a perfect absorber with that gap, a film's efficiency would be 25.2%. That is as uncertain as the absorption near the edge.", "The shift exceeds the gap that it corrects, so the strength of the absorption near the edge is uncertain. Where that absorption is strong, the index is uncertain too, even at long wavelengths. In a magnet one shift for all transitions is crude, and those within an ion's own shell, which colour many such crystals, are missing. r²SCAN misplaces the f levels of Eu, so the transitions from or to them are unreliable."]}, "run_times": {"this_property": ["HSE06 single point with band energies (24 atoms, 32 k-points, bands at 4 k-points, spin-polarised): 27 s on 16 vCPUs (AMD EPYC).", "r²SCAN single point with independent-particle optics (24 atoms, 160 k-points, 80-point k-mesh for the optics, 166 bands, k·p interpolation between the k-points, spin-polarised): 53 s on 16 vCPUs (Intel Xeon).", "r²SCAN single point with independent-particle optics (24 atoms, 160 k-points, 1 k-point for the optics, 75 empty bands, spin-polarised): 30 s on 16 vCPUs (Intel Xeon).", "Together these used 29 vCPU-minutes."]}}